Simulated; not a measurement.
{"material": "amorphous Y₂O₃ on In₂AsP", "family": "amorphous insulators on silicon, germanium and other cubic channels", "design": {"channel": "In2AsP", "host": "Y", "guest": null, "share": 0.1, "nitrogen": 0}, "what": "one periodic stack of amorphous Y₂O₃ and In₂AsP(001), with two interfaces", "formula": "In48Y56As20O96P20", "method": "A stack is periodic, with two abrupt interfaces on In₂AsP(001), and has no native oxide, interlayer, hydrogen or fixed charge. Both of the channel's faces end in In. The insulator has just enough extra anions to take the electrons of the faces' cut bonds. The channel is an unstrained, ordered cell of eight atoms, and not a random alloy. The insulator was melted and quenched between the faces by the learned potential PET-MAD, with every mass set to 25 u, under restraints that keep the channel whole, its back bonds free of anions, the anions apart and the film unpolarised. Then r²SCAN relaxed it for up to about eight steps at one k-point, with the channel's inner planes held, and lined up the two sides by the potentials at their atoms. The insulator's edges are medians over 6 cells of the glass alone, which PET-MAD quenched and r²SCAN relaxed. They are from PBE0 with 1/ε∞ of exact exchange, in one snapshot of PET-MAD's zero-point and 300 K vibrations. The channel's edges are HSE06's at r²SCAN's lattice, with the valence edge raised as spin–orbit coupling raises r²SCAN's. The code is our DFT code, but for the channel's lattice and spin–orbit shift and the glass's ε∞, which are VASP's.", "check_against_measurements": {"summary": "This method failed its check, against internal photoemission from one group on 12 channels and photoemission from seven groups on silicon. Between channels, a change in the insulator's conduction edge over the channel's valence edge was 0.68 eV off (root mean square), where 0.5 was allowed and predicting no change gives 0.70. A change of insulator was 0.69 eV off for electrons, against 0.64, and 0.87 for holes, against 0.92. Without silica, both were about twice as far off as predicting no change. Against internal photoemission, the conduction edges of insulators other than silica lay 0.5 eV too low on silicon, on average, and 0.5 eV too high on germanium. Barriers for holes were 0.7 eV too high on average, and Al₂O₃'s and HfO₂'s on silicon 0.9 to 2.3 eV too high. Nine of the alloy channels weren't compared, SiGe among them. The channel's gap, which the barrier for electrons subtracts, is unchecked, as are the density, the permittivity and the bonds.", "properties": {}}, "caveats": ["The potential feels no long-range field, and it sets where the ions near the interface end up, and so the interface's dipole. Melting eight pairs again in r²SCAN moved their mean barriers by up to 0.7 eV, and the standard errors leave that out.", "A stack has a gap if r²SCAN gives it over 0.3 eV at its one k-point. The others are averaged in, and the mean is unsound if they are the majority.", "By our own rule, a cell is partly crystallised if its cations' strongest Bragg peak is over half a perfect crystal's. Glassy ones have 0.15 to 0.4 of it, and some lie between.", "The hybrid's gaps of these glasses can miss those of real films by about 2 eV either way. Silica's is 9.9 eV against a measured 8.9 (Afanas'ev and Stesmans, 2000)."], "this_stack": {"electron_barrier_ev": 2.858, "hole_barrier_ev": 1.862, "r2scan_gap_at_one_k_point_ev": 1.559}, "mean_of_all_stacks": {"electron_barrier_ev": 2.58, "hole_barrier_ev": 2.14, "percent_with_a_gap": 90.0}, "partly_crystallised": false, "strongest_bragg_peak_of_the_cations": 0.216, "mean_atom_of_the_channel_faces": {"bonds_to_insulator_anions": 2.0, "bonds_to_insulator_cations": 0.062, "bonds_along_the_face": 0.0, "share_with_under_four_bonds": 0.062}, "largest_force_left_ev_angstrom": 0.057, "quench_ps": 13.8, "structure_from_learned_potential": {"lattice_angstrom": [[12.012, 0.0, 0.0], [0.0, 12.012, 0.0], [0.0, 0.0, 33.471]], "sites_fractional": [["In", 0.0123, 0.0288, 0.4487], ["In", 0.2216, 0.2298, 0.4495], ["In", 0.0037, 0.4703, 0.4587], ["In", 0.2601, 0.7974, 0.4455], ["In", 0.4852, 0.9854, 0.4533], ["In", 0.7526, 0.2845, 0.4501], ["In", 0.4953, 0.5392, 0.4487], ["In", 0.7462, 0.7122, 0.4424], ["P", 0.125, 0.3722, 0.4058], ["As", 0.3792, 0.127, 0.4071], ["P", 0.1176, 0.8929, 0.4016], ["As", 0.366, 0.6473, 0.4012], ["P", 0.6122, 0.3888, 0.4072], ["As", 0.8674, 0.1391, 0.4061], ["P", 0.6307, 0.8722, 0.4082], ["As", 0.8979, 0.6071, 0.4046], ["In", 0.0031, 0.251, 0.3586], ["In", 0.2507, 0.0071, 0.3583], ["In", 0.0071, 0.7515, 0.3592], ["In", 0.2459, 0.5018, 0.3598], ["In", 0.5069, 0.253, 0.3603], ["In", 0.7465, 0.0007, 0.3607], ["In", 0.5104, 0.7562, 0.3581], ["In", 0.7464, 0.4992, 0.3599], ["P", 0.125, 0.125, 0.314], ["As", 0.375, 0.375, 0.314], ["P", 0.125, 0.625, 0.314], ["As", 0.375, 0.875, 0.314], ["P", 0.625, 0.125, 0.314], ["As", 0.875, 0.375, 0.314], ["P", 0.625, 0.625, 0.314], ["As", 0.875, 0.875, 0.314], ["In", 0.004, 0.0, 0.2691], ["In", 0.246, 0.25, 0.2691], ["In", 0.004, 0.5, 0.2691], ["In", 0.246, 0.75, 0.2691], ["In", 0.504, 0.0, 0.2691], ["In", 0.746, 0.25, 0.2691], ["In", 0.504, 0.5, 0.2691], ["In", 0.746, 0.75, 0.2691], ["P", 0.125, 0.375, 0.2243], ["As", 0.375, 0.125, 0.2243], ["P", 0.125, 0.875, 0.2243], ["As", 0.375, 0.625, 0.2243], ["P", 0.625, 0.375, 0.2243], ["As", 0.875, 0.125, 0.2243], ["P", 0.625, 0.875, 0.2243], ["As", 0.875, 0.625, 0.2243], ["In", 0.004, 0.25, 0.1794], ["In", 0.246, 0.0, 0.1794], ["In", 0.004, 0.75, 0.1794], ["In", 0.246, 0.5, 0.1794], ["In", 0.504, 0.25, 0.1794], ["In", 0.746, 0.0, 0.1794], ["In", 0.504, 0.75, 0.1794], ["In", 0.746, 0.5, 0.1794], ["P", 0.125, 0.125, 0.1346], ["As", 0.375, 0.375, 0.1346], ["P", 0.125, 0.625, 0.1346], ["As", 0.375, 0.875, 0.1346], ["P", 0.625, 0.125, 0.1346], ["As", 0.875, 0.375, 0.1346], ["P", 0.625, 0.625, 0.1346], ["As", 0.875, 0.875, 0.1346], ["In", 0.0082, 0.0024, 0.0913], ["In", 0.2477, 0.2489, 0.0892], ["In", 0.0017, 0.5035, 0.0898], ["In", 0.2537, 0.7447, 0.0884], ["In", 0.5068, 0.9954, 0.0911], ["In", 0.7487, 0.25, 0.0887], ["In", 0.5058, 0.4973, 0.0855], ["In", 0.7543, 0.7369, 0.0919], ["P", 0.1358, 0.387, 0.0456], ["As", 0.377, 0.1168, 0.0435], ["P", 0.1245, 0.8731, 0.0463], ["As", 0.3846, 0.6316, 0.0351], ["P", 0.6239, 0.361, 0.0386], ["As", 0.8986, 0.1415, 0.0456], ["P", 0.6315, 0.8643, 0.0513], ["As", 0.8572, 0.6029, 0.0442], ["In", 0.9972, 0.2981, 0.9994], ["In", 0.2504, 0.984, 0.0015], ["In", 0.9858, 0.748, 0.0106], ["In", 0.2262, 0.5251, 0.9954], ["In", 0.5463, 0.1887, 0.0005], ["In", 0.7828, 0.978, 0.0177], ["In", 0.5434, 0.7466, 0.9949], ["In", 0.7304, 0.4744, 0.9845], ["O", 0.4974, 0.8481, 0.6162], ["O", 0.3388, 0.1641, 0.6707], ["Y", 0.6983, 0.9573, 0.8197], ["O", 0.2237, 0.2888, 0.5079], ["Y", 0.699, 0.1571, 0.6443], ["Y", 0.1542, 0.3023, 0.9006], ["Y", 0.5878, 0.1638, 0.5458], ["Y", 0.4225, 0.4434, 0.8047], ["O", 0.7317, 0.4529, 0.66], ["O", 0.1372, 0.6462, 0.8898], ["O", 0.8168, 0.2396, 0.6858], ["O", 0.4868, 0.5984, 0.8405], ["O", 0.7796, 0.8076, 0.7992], ["O", 0.5096, 0.9637, 0.6926], ["O", 0.0811, 0.9798, 0.7759], ["Y", 0.3749, 0.4928, 0.7026], ["O", 0.5139, 0.1647, 0.939], ["Y", 0.6888, 0.3437, 0.8141], ["O", 0.9716, 0.4711, 0.7131], ["O", 0.2095, 0.4591, 0.9379], ["O", 0.118, 0.7787, 0.733], ["Y", 0.7721, 0.6228, 0.6833], ["O", 0.5124, 0.3328, 0.5705], ["O", 0.6283, 0.6207, 0.4744], ["Y", 0.9491, 0.0553, 0.5587], ["O", 0.8759, 0.9373, 0.7275], ["O", 0.588, 0.8501, 0.9453], ["O", 0.5381, 0.3676, 0.8521], ["Y", 0.4878, 0.7771, 0.6817], ["O", 0.0918, 0.3021, 0.6731], ["O", 0.4324, 0.5778, 0.7574], ["O", 0.3093, 0.7179, 0.569], ["O", 0.558, 0.587, 0.5809], ["O", 0.6635, 0.6328, 0.972], ["Y", 0.2585, 0.1017, 0.536], ["O", 0.6254, 0.0208, 0.7641], ["Y", 0.7572, 0.7626, 0.94], ["Y", 0.949, 0.9449, 0.6635], ["Y", 0.1866, 0.0949, 0.8066], ["O", 0.8972, 0.4215, 0.9688], ["O", 0.9586, 0.657, 0.8102], ["O", 0.4633, 0.5019, 0.92], ["O", 0.8588, 0.0657, 0.8117], ["O", 0.0735, 0.2192, 0.7708], ["Y", 0.0055, 0.8007, 0.5147], ["Y", 0.6947, 0.9158, 0.7138], ["Y", 0.4347, 0.8416, 0.5501], ["O", 0.2064, 0.713, 0.8151], ["O", 0.8876, 0.6603, 0.9146], ["Y", 0.9649, 0.8176, 0.7709], ["O", 0.416, 0.1754, 0.5207], ["Y", 0.418, 0.2659, 0.6243], ["O", 0.2747, 0.4651, 0.569], ["Y", 0.1713, 0.8425, 0.5999], ["O", 0.2407, 0.2147, 0.5911], ["Y", 0.9704, 0.3014, 0.8203], ["O", 0.2728, 0.4685, 0.8405], ["Y", 0.4674, 0.9289, 0.7646], ["O", 0.7064, 0.5443, 0.7375], ["O", 0.7163, 0.5255, 0.8217], ["O", 0.0262, 0.4206, 0.8763], ["Y", 0.8763, 0.5297, 0.7687], ["Y", 0.9267, 0.3794, 0.6584], ["Y", 0.3694, 0.0602, 0.8988], ["O", 0.5559, 0.3242, 0.7644], ["Y", 0.1522, 0.145, 0.6494], ["O", 0.8023, 0.7268, 0.5844], ["O", 0.9188, 0.9655, 0.4961], ["O", 0.3251, 0.9671, 0.5741], ["O", 0.6749, 0.7059, 0.8819], ["Y", 0.123, 0.374, 0.7339], ["O", 0.8209, 0.7527, 0.498], ["Y", 0.2114, 0.6044, 0.5268], ["Y", 0.0496, 0.6477, 0.6908], ["Y", 0.2012, 0.9417, 0.7197], ["O", 0.3248, 0.2353, 0.8919], ["O", 0.7324, 0.2646, 0.5925], ["O", 0.0621, 0.0529, 0.6986], ["O", 0.5813, 0.7845, 0.7384], ["O", 0.8181, 0.2985, 0.8547], ["Y", 0.6934, 0.3551, 0.7165], ["O", 0.9263, 0.5808, 0.6476], ["O", 0.3284, 0.0649, 0.7595], ["O", 0.0475, 0.7984, 0.6474], ["O", 0.0402, 0.4436, 0.7892], ["O", 0.7763, 0.9129, 0.8835], ["O", 0.5677, 0.2478, 0.6805], ["O", 0.0936, 0.6348, 0.9826], ["Y", 0.4772, 0.326, 0.9101], ["Y", 0.2694, 0.6875, 0.7571], ["Y", 0.6205, 0.5344, 0.8824], ["O", 0.0861, 0.9307, 0.5519], ["Y", 0.8449, 0.3314, 0.543], ["O", 0.5868, 0.0223, 0.5], ["O", 0.7139, 0.2378, 0.5072], ["O", 0.9924, 0.2204, 0.5424], ["Y", 0.1199, 0.3451, 0.5608], ["O", 0.7608, 0.9817, 0.6537], ["O", 0.1454, 0.7261, 0.4834], ["Y", 0.3935, 0.5781, 0.6047], ["O", 0.3483, 0.828, 0.7304], ["O", 0.8669, 0.3875, 0.478], ["Y", 0.5178, 0.8075, 0.8789], ["O", 0.674, 0.7666, 0.666], ["O", 0.266, 0.9862, 0.9435], ["O", 0.0719, 0.6946, 0.563], ["O", 0.4445, 0.434, 0.6445], ["O", 0.6164, 0.8184, 0.5435], ["Y", 0.4353, 0.2036, 0.7276], ["O", 0.0088, 0.0621, 0.6191], ["O", 0.0714, 0.1753, 0.8558], ["O", 0.3741, 0.6453, 0.6645], ["O", 0.6694, 0.0756, 0.9879], ["O", 0.2379, 0.9527, 0.6533], ["O", 0.5314, 0.1188, 0.6087], ["Y", 0.9297, 0.5919, 0.5854], ["O", 0.7685, 0.0002, 0.5654], ["Y", 0.948, 0.0975, 0.75], ["O", 0.2022, 0.5486, 0.7182], ["O", 0.8226, 0.341, 0.7701], ["O", 0.0036, 0.8696, 0.8575], ["O", 0.3767, 0.8746, 0.4834], ["Y", 0.6871, 0.6484, 0.5382], ["O", 0.8653, 0.8569, 0.9832], ["Y", 0.6595, 0.0332, 0.924], ["O", 0.5372, 0.9968, 0.8761], ["O", 0.8133, 0.1247, 0.9133], ["O", 0.7738, 0.4969, 0.561], ["Y", 0.4109, 0.002, 0.6373], ["Y", 0.6417, 0.4329, 0.6033], ["Y", 0.8595, 0.7448, 0.8559], ["O", 0.0684, 0.4896, 0.5158], ["O", 0.3795, 0.517, 0.4937], ["O", 0.5425, 0.8353, 0.815], ["Y", 0.7349, 0.9246, 0.5091], ["O", 0.3499, 0.762, 0.8929], ["O", 0.0294, 0.2459, 0.9426], ["Y", 0.6059, 0.6669, 0.7881], ["Y", 0.1071, 0.5587, 0.8327], ["Y", 0.3255, 0.5819, 0.8905], ["O", 0.1557, 0.0866, 0.4761], ["Y", 0.3821, 0.3624, 0.5266], ["Y", 0.9281, 0.0354, 0.8704], ["O", 0.9732, 0.4069, 0.5935], ["O", 0.3232, 0.3465, 0.7409], ["Y", 0.689, 0.8568, 0.607], ["O", 0.2667, 0.9873, 0.8509], ["Y", 0.187, 0.8213, 0.8665], ["Y", 0.0255, 0.5527, 0.929], ["O", 0.901, 0.6883, 0.7264], ["O", 0.6857, 0.3961, 0.9283], ["Y", 0.8478, 0.2992, 0.9166]]}, "structure_after_r2scan": {"lattice_angstrom": [[12.012, 0.0, 0.0], [0.0, 12.012, 0.0], [0.0, 0.0, 33.471]], "sites_fractional": [["In", 0.0042, 0.0276, 0.4474], ["In", 0.2166, 0.2269, 0.4487], ["In", 0.9988, 0.4646, 0.458], ["In", 0.2575, 0.7959, 0.4452], ["In", 0.4786, 0.9852, 0.4546], ["In", 0.7442, 0.2841, 0.449], ["In", 0.4863, 0.5352, 0.4485], ["In", 0.7388, 0.7082, 0.443], ["P", 0.1229, 0.3713, 0.4048], ["As", 0.3765, 0.1266, 0.4072], ["P", 0.1138, 0.8912, 0.4014], ["As", 0.3628, 0.6476, 0.4006], ["P", 0.6067, 0.3899, 0.4057], ["As", 0.8615, 0.1396, 0.4052], ["P", 0.626, 0.8706, 0.4086], ["As", 0.8939, 0.6064, 0.4053], ["In", 0.0012, 0.2492, 0.3587], ["In", 0.249, 0.0058, 0.3588], ["In", 0.0045, 0.749, 0.3595], ["In", 0.245, 0.5009, 0.3598], ["In", 0.5045, 0.2504, 0.36], ["In", 0.7436, 0.9976, 0.361], ["In", 0.5097, 0.7551, 0.3585], ["In", 0.7453, 0.4989, 0.36], ["P", 0.125, 0.125, 0.314], ["As", 0.375, 0.375, 0.314], ["P", 0.125, 0.625, 0.314], ["As", 0.375, 0.875, 0.314], ["P", 0.625, 0.125, 0.314], ["As", 0.875, 0.375, 0.314], ["P", 0.625, 0.625, 0.314], ["As", 0.875, 0.875, 0.314], ["In", 0.004, 0.0, 0.2691], ["In", 0.246, 0.25, 0.2691], ["In", 0.004, 0.5, 0.2691], ["In", 0.246, 0.75, 0.2691], ["In", 0.504, 0.0, 0.2691], ["In", 0.746, 0.25, 0.2691], ["In", 0.504, 0.5, 0.2691], ["In", 0.746, 0.75, 0.2691], ["P", 0.125, 0.375, 0.2243], ["As", 0.375, 0.125, 0.2243], ["P", 0.125, 0.875, 0.2243], ["As", 0.375, 0.625, 0.2243], ["P", 0.625, 0.375, 0.2243], ["As", 0.875, 0.125, 0.2243], ["P", 0.625, 0.875, 0.2243], ["As", 0.875, 0.625, 0.2243], ["In", 0.004, 0.25, 0.1794], ["In", 0.246, 0.0, 0.1794], ["In", 0.004, 0.75, 0.1794], ["In", 0.246, 0.5, 0.1794], ["In", 0.504, 0.25, 0.1794], ["In", 0.746, 0.0, 0.1794], ["In", 0.504, 0.75, 0.1794], ["In", 0.746, 0.5, 0.1794], ["P", 0.125, 0.125, 0.1346], ["As", 0.375, 0.375, 0.1346], ["P", 0.125, 0.625, 0.1346], ["As", 0.375, 0.875, 0.1346], ["P", 0.625, 0.125, 0.1346], ["As", 0.875, 0.375, 0.1346], ["P", 0.625, 0.625, 0.1346], ["As", 0.875, 0.875, 0.1346], ["In", 0.0079, 0.0023, 0.0909], ["In", 0.2485, 0.2477, 0.0886], ["In", 0.0024, 0.5027, 0.0889], ["In", 0.2536, 0.7428, 0.088], ["In", 0.5057, 0.9968, 0.0906], ["In", 0.7488, 0.2486, 0.088], ["In", 0.5056, 0.4959, 0.0844], ["In", 0.7548, 0.7359, 0.0912], ["P", 0.1338, 0.3828, 0.0447], ["As", 0.376, 0.1157, 0.0421], ["P", 0.1211, 0.869, 0.0464], ["As", 0.3812, 0.6289, 0.0342], ["P", 0.6229, 0.3577, 0.0377], ["As", 0.8969, 0.1386, 0.0445], ["P", 0.6305, 0.8646, 0.0515], ["As", 0.8552, 0.599, 0.0436], ["In", 0.9951, 0.2943, 0.9974], ["In", 0.2502, 0.9775, 0.002], ["In", 0.9838, 0.7439, 0.009], ["In", 0.2222, 0.5195, 0.9935], ["In", 0.546, 0.1845, 0.9982], ["In", 0.7818, 0.9748, 0.0162], ["In", 0.5414, 0.7465, 0.9956], ["In", 0.7276, 0.4709, 0.9825], ["O", 0.4839, 0.8367, 0.6163], ["O", 0.3259, 0.1543, 0.6691], ["Y", 0.691, 0.947, 0.8192], ["O", 0.2108, 0.2822, 0.5073], ["Y", 0.6859, 0.147, 0.6417], ["Y", 0.1457, 0.2948, 0.8976], ["Y", 0.5761, 0.1608, 0.5437], ["Y", 0.4078, 0.4233, 0.8023], ["O", 0.7185, 0.4446, 0.6571], ["O", 0.1311, 0.6335, 0.8875], ["O", 0.8026, 0.2329, 0.6817], ["O", 0.4717, 0.5803, 0.8381], ["O", 0.7799, 0.8045, 0.7989], ["O", 0.4974, 0.9564, 0.6927], ["O", 0.0716, 0.967, 0.774], ["Y", 0.3639, 0.4772, 0.7014], ["O", 0.5097, 0.1584, 0.9373], ["Y", 0.6749, 0.3275, 0.8113], ["O", 0.9584, 0.458, 0.7112], ["O", 0.2021, 0.4483, 0.9369], ["O", 0.1085, 0.7651, 0.731], ["Y", 0.7605, 0.6141, 0.6801], ["O", 0.4985, 0.3231, 0.5691], ["O", 0.619, 0.6173, 0.4739], ["Y", 0.946, 0.042, 0.5559], ["O", 0.8663, 0.9237, 0.7257], ["O", 0.5834, 0.8445, 0.9444], ["O", 0.5246, 0.3501, 0.8499], ["Y", 0.4749, 0.7689, 0.6818], ["O", 0.0769, 0.2878, 0.67], ["O", 0.4208, 0.5625, 0.7562], ["O", 0.293, 0.7114, 0.5696], ["O", 0.5408, 0.5776, 0.5791], ["O", 0.6609, 0.6314, 0.975], ["Y", 0.2469, 0.0906, 0.534], ["O", 0.6151, 0.0092, 0.7641], ["Y", 0.7518, 0.7545, 0.9391], ["Y", 0.9377, 0.9296, 0.662], ["Y", 0.1758, 0.0837, 0.8052], ["O", 0.8945, 0.4165, 0.9677], ["O", 0.9465, 0.6424, 0.8089], ["O", 0.4547, 0.4907, 0.9172], ["O", 0.8515, 0.0601, 0.8107], ["O", 0.0625, 0.2055, 0.7688], ["Y", 0.0022, 0.795, 0.5089], ["Y", 0.6837, 0.9061, 0.7132], ["Y", 0.4206, 0.8319, 0.5512], ["O", 0.1992, 0.693, 0.813], ["O", 0.8851, 0.6553, 0.9147], ["Y", 0.9536, 0.8032, 0.769], ["O", 0.4043, 0.1667, 0.5175], ["Y", 0.4069, 0.2558, 0.6228], ["O", 0.2627, 0.4582, 0.5683], ["Y", 0.1528, 0.8474, 0.5982], ["O", 0.2305, 0.2048, 0.5892], ["Y", 0.9556, 0.2864, 0.8176], ["O", 0.2591, 0.4459, 0.8403], ["Y", 0.4577, 0.9167, 0.7655], ["O", 0.6938, 0.5337, 0.7339], ["O", 0.6968, 0.5102, 0.8175], ["O", 0.0118, 0.4106, 0.8757], ["Y", 0.8623, 0.5174, 0.7663], ["Y", 0.9135, 0.3713, 0.6556], ["Y", 0.3611, 0.0453, 0.8965], ["O", 0.542, 0.3112, 0.7618], ["Y", 0.1446, 0.1306, 0.6477], ["O", 0.7803, 0.7119, 0.5878], ["O", 0.9087, 0.96, 0.4935], ["O", 0.3141, 0.9606, 0.5743], ["O", 0.6681, 0.6906, 0.8821], ["Y", 0.1085, 0.3601, 0.7314], ["O", 0.8124, 0.7453, 0.499], ["Y", 0.1995, 0.5979, 0.5267], ["Y", 0.0386, 0.6345, 0.689], ["Y", 0.1915, 0.9291, 0.7189], ["O", 0.3127, 0.2189, 0.8905], ["O", 0.7189, 0.2564, 0.5901], ["O", 0.05, 0.04, 0.696], ["O", 0.569, 0.7753, 0.7383], ["O", 0.8053, 0.2928, 0.8526], ["Y", 0.6804, 0.3455, 0.7135], ["O", 0.9162, 0.5692, 0.6457], ["O", 0.3173, 0.0528, 0.7587], ["O", 0.0356, 0.7843, 0.6458], ["O", 0.0265, 0.4293, 0.7873], ["O", 0.7691, 0.9027, 0.8829], ["O", 0.5538, 0.2387, 0.6778], ["O", 0.0905, 0.63, 0.9811], ["Y", 0.46, 0.314, 0.9078], ["Y", 0.2578, 0.6727, 0.7542], ["Y", 0.6112, 0.519, 0.8792], ["O", 0.0883, 0.9268, 0.543], ["Y", 0.8346, 0.3253, 0.542], ["O", 0.588, 0.0221, 0.4985], ["O", 0.6986, 0.2429, 0.5056], ["O", 0.9814, 0.2104, 0.5436], ["Y", 0.1088, 0.3373, 0.5604], ["O", 0.7506, 0.974, 0.6531], ["O", 0.1435, 0.715, 0.4805], ["Y", 0.3784, 0.5718, 0.605], ["O", 0.3382, 0.8167, 0.731], ["O", 0.8642, 0.3786, 0.477], ["Y", 0.514, 0.7972, 0.8787], ["O", 0.6615, 0.7612, 0.6665], ["O", 0.269, 0.9731, 0.9441], ["O", 0.0544, 0.694, 0.5591], ["O", 0.4302, 0.4243, 0.6425], ["O", 0.6036, 0.8139, 0.5435], ["Y", 0.4232, 0.1893, 0.7258], ["O", 0.0229, 0.02, 0.614], ["O", 0.0602, 0.1653, 0.8541], ["O", 0.3645, 0.6332, 0.666], ["O", 0.6674, 0.0701, 0.9859], ["O", 0.2305, 0.9408, 0.6534], ["O", 0.5211, 0.1079, 0.6065], ["Y", 0.9162, 0.5879, 0.5835], ["O", 0.7691, 0.9864, 0.5659], ["Y", 0.9392, 0.082, 0.7485], ["O", 0.19, 0.5323, 0.716], ["O", 0.8082, 0.3288, 0.7673], ["O", 0.9973, 0.8585, 0.8562], ["O", 0.3695, 0.8748, 0.4843], ["Y", 0.6716, 0.6415, 0.5384], ["O", 0.8618, 0.8513, 0.9819], ["Y", 0.6544, 0.0266, 0.9222], ["O", 0.5308, 0.9868, 0.8747], ["O", 0.8079, 0.1187, 0.9107], ["O", 0.76, 0.4896, 0.5593], ["Y", 0.4006, 0.9925, 0.6366], ["Y", 0.6279, 0.4242, 0.6012], ["Y", 0.8536, 0.7355, 0.855], ["O", 0.06, 0.482, 0.5154], ["O", 0.369, 0.5098, 0.4926], ["O", 0.5379, 0.8208, 0.815], ["Y", 0.7274, 0.9163, 0.5098], ["O", 0.3443, 0.7523, 0.8898], ["O", 0.0243, 0.2398, 0.9409], ["Y", 0.5849, 0.6472, 0.7852], ["Y", 0.0945, 0.5427, 0.8311], ["Y", 0.3198, 0.5719, 0.886], ["O", 0.149, 0.0834, 0.4734], ["Y", 0.3689, 0.3554, 0.5256], ["Y", 0.9215, 0.0253, 0.8692], ["O", 0.9601, 0.4019, 0.5909], ["O", 0.3112, 0.3331, 0.7408], ["Y", 0.6754, 0.8492, 0.6072], ["O", 0.2556, 0.9749, 0.8493], ["Y", 0.1788, 0.8064, 0.8634], ["Y", 0.0202, 0.544, 0.9282], ["O", 0.8895, 0.6753, 0.7243], ["O", 0.6857, 0.3959, 0.9265], ["Y", 0.8447, 0.2947, 0.9139]]}, "definitions": "The barrier for holes is the channel's valence edge less the insulator's, and that for electrons is the insulator's conduction edge less the channel's. By our own rule, the glass's valence edge passes over one filled level for every 20 anions, which in oxides usually puts it 0.2 to 0.7 eV under the highest, and with nitrogen can put it further. Its conduction edge passes over up to as many empty levels that are spread over fewer than ten atoms.", "run_times": ["r²SCAN and HSE06 on the channel's crystal in our DFT code (8 atoms): 118 s on 16 vCPUs (AMD EPYC).", "melt, quench and vibrations of the glass with PET-MAD, 6 runs (100 atoms): 794 to 1,457 s each on 4 vCPUs (AMD EPYC, Intel Xeon).", "r²SCAN relaxation of the glass in our DFT code, 6 runs (100 atoms): 71 to 793 s each on 16 vCPUs (AMD EPYC, Intel Xeon).", "levels of the glass in our DFT code, once with HSE06 and twice with dielectric-dependent PBE0, 6 runs (100 atoms): 268 to 374 s each on 16 vCPUs (AMD EPYC, Intel Xeon).", "melt and quench of the insulator on the channel with PET-MAD, 10 runs (240 atoms): 604 to 1,366 s each on 16 vCPUs (AMD EPYC, Intel Xeon).", "r²SCAN relaxation of the stack in our DFT code, 10 runs (240 atoms): 256 to 524 s each on 16 vCPUs (AMD EPYC, Intel Xeon)."]}